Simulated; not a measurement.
{"formula": "Cs2PbUS4", "space_group": "P2/m", "property": "magnetic ordering temperature, exchange couplings and magnons", "method": {"name": "r²SCAN+rVV10 fit to collinear orders' energies, with a classical Monte Carlo", "program": "The DFT code and UppASD 6.0.2", "known_error": "Our tests had too few crystals with such spins to give its error."}, "notes": ["These values belong to the calculated collinear order, which may well not be the real one, and another order would have others.", "The couplings are from the energies of collinear orders, with the relaxed crystal held. 16 runs were made, in cells of up to 32 atoms. The k-meshes have 20 to 48 points.", "The Curie–Weiss temperature is much rougher than an ordering temperature, and can have the wrong sign where couplings compete.", "With the same couplings, quantum spins S would have mean-field and Curie–Weiss temperatures (S + 1)/S times as large as these classical ones.", "The remaining notes are on the crystal's structure and ground state.", "A partly filled 5f shell has several states in r²SCAN, and a calculation can end in one that is up to 0.1 eV per atom above the lowest, with another gap and another ranking of the magnetic orders.", "The ground state's moments on uranium are the spins alone, without the orbital moments that spin–orbit coupling brings. The real moments on uranium, and their order, may be quite different, or they may vanish.", "r²SCAN puts the filled 5f levels of uranium too high and the empty ones too low, so the real gap may be much wider than r²SCAN's.", "r²SCAN+rVV10 can choose the wrong magnetic order, or give one to a crystal that really has none."], "caution": "Some of these results are doubtful; see the notes after them.", "structure": {"cell": {"a": 7.349, "b": 4.211, "c": 8.295, "beta": 106.66}, "sites": [["Cs", "1a", 0, 0, 0], ["Cs", "1e", 0.5, 0.5, 0], ["Pb", "1f", 0, 0.5, 0.5], ["U", "1g", 0.5, 0, 0.5], ["S", "2m", 0.2592, 0, 0.6881], ["S", "2n", 0.2916, 0.5, 0.3158]], "relaxed_in": "r²SCAN+rVV10", "starting_structure": "a calculated one from the Alexandria database"}, "values": {"neel_temperature_K": null}, "ground_state": {"method": "r²SCAN+rVV10", "program": "dft", "energy_above_hull_meV_per_atom": 0, "magnetic_order": "antiferromagnetic", "kind_of_order_is_decided_in_this_method": false}, "notes_on_the_results": {"notes": ["Because of the f moments of U, none of the figures below is given as a value.", "They are fitted to E = −Σ J e·e over pairs of unit vectors, so a positive J favours parallel spins. There are 5 couplings, out to 8.5 Å, which take in those of longer bonds. Of the couplings, 1 is too small to tell from none, and taken as none. The fit misses the energies by 0.03 meV per spin, where those energies span 12 meV per spin. The spins are U 2.0 μB, by the orders' net moments. Spin–orbit coupling is left out, and the functional describes the f moments of U badly, so what follows may be far from the truth.", "The chief couplings in meV, each with the first atom's number of such neighbours and how their spins lie: U–U +5.72 (2 at 4.21 Å, parallel), −0.17 (2 at 7.35 Å, opposed), +0.10 (2 at 8.42 Å, parallel), −0.08 (4 at 8.47 Å, opposed).", "All of one atom's couplings add up to: U +12.3 meV. In such a sum each counts as positive where it favours this order. In the model, parallel spins lie 0.67 meV per spin above this order, with the structure held.", "In the model this order is stable against every small turn, so no spiral, canting or other order lies lower.", "In a classical Monte Carlo (UppASD) it orders at 8.9 K, against 48 K in mean field. In one direction its order has next to no stiffness, since its layers or chains are hardly coupled or since couplings cancel, and a lone layer or chain of such spins never quite orders. So the Monte Carlo's figure is only an estimate: the temperature at which the order spreads across the finite sample that was simulated, or across one of its layers. Whether and where the real crystal orders would depend on its anisotropy and on quantum fluctuations, which are left out. The Curie–Weiss temperature is +42 K for these classical spins.", "Magnons, by UppASD's linear spin-wave theory without anisotropy: their band is 24 meV wide, and long waves travel at 1.9 km/s in the fastest direction. The long waves' speed in the slowest direction couldn't be settled.", "The remaining notes are on the crystal's structure and ground state.", "The magnetic order is undecided, since the lowest states are too close to rank with confidence.", "The gap depends on the order: in r²SCAN+rVV10 and on the same k-points, another state, with a net moment of 2.0 μB per formula unit, has a gap that is 0.05 eV narrower."]}, "run_times": {"this_property": ["r²SCAN+rVV10 single point, 16 runs (spin-polarised): from 13 s (16 atoms, 45 k-points) to 39 s (32 atoms, 20 k-points) on 16 vCPUs (Intel Xeon), summing to 6.1 min.", "UppASD, classical Heisenberg Monte Carlo temperature scan with the model's ground state and spin waves (2 spins and 10 couplings per cell, supercells of some thousands of spins): 24 s on 16 vCPUs (AMD EPYC).", "Together these used 1.7 vCPU-hours."]}}